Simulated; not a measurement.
{"formula": "CaDyCuSe3", "space_group": "Cmcm", "property": "refractive index and optical absorption", "method": {"name": "r²SCAN by independent particles, moved to HSE06's gap, without excitons, local fields, phonons or spin–orbit coupling", "program": "our DFT code", "known_error": "We have no test with 4f electrons held in the core, and in our tests on 54 other crystals with direct gaps over 1.2 eV, it missed the refractive index measured below the gap by 3% on average."}, "notes": ["The 4f electrons of Dy are held in the core, so every transition from or to them is missing, and the real crystal can absorb light below these onsets.", "The onsets share the error of HSE06's gap. In our tests on 80 compounds of Cu or Ag, HSE06 missed the measured gap by 0.35 eV on average, and was usually too narrow.", "Coordinates of k are in the reciprocal axes of the conventional cell.", "The remaining notes are on the crystal's structure and ground state.", "Dy is calculated as trivalent, with its 4f electrons held in the core, so their moment and levels are left out. Its PAW file is pslibrary's, regenerated with an added f projector that was set by agreement with VASP.", "r²SCAN puts Cu's and Ag's filled d levels too high, so such a compound's gap is typically 0.6 to 1.1 eV too narrow, and can close."], "caution": "Some of these results are doubtful; see the notes after them.", "structure": {"cell": {"a": 3.988, "b": 13.174, "c": 10.594}, "sites": [["Ca", "4c", 0, 0.2433, 0.25], ["Dy", "4a", 0, 0, 0], ["Cu", "4c", 0, 0.5244, 0.25], ["Se", "4c", 0, 0.9126, 0.25], ["Se", "8f", 0, 0.3581, 0.573]], "relaxed_in": "r²SCAN", "starting_structure": "a calculated one from the Alexandria database"}, "values": {"refractive_index_at_long_wavelengths": 2.62, "electronic_permittivity": 6.86, "refractive_index_at_589_nm": 2.86, "refractive_index_at_589_nm_by_polarisation": {"along a": 2.89, "along b": 2.82, "along c": 2.86}, "birefringence_at_long_wavelengths": 0.057, "birefringence_at_589_nm": 0.073, "abbe_number": null, "onset_of_direct_absorption_at_1_per_μm_eV": 2.48, "onset_above_band_gap_eV": 0.69, "onset_of_direct_absorption_at_10_per_μm_eV": 3.49, "direct_absorption_at_589_nm_per_μm": 0.085, "efficiency_of_an_ideal_solar_cell_0.5_μm_thick_by_direct_absorption_percent": 11.0}, "ground_state": {"method": "r²SCAN", "program": "our DFT code", "energy_above_hull_meV_per_atom": 0, "magnetic_order_without_4f_moments": "none"}, "notes_on_the_results": {"notes": ["Every transition is moved up by 0.59 eV, which makes the least direct gap 2.09 eV, as in HSE06. The band gap in HSE06 is 1.79 eV, and without phonons nothing is absorbed between the two.", "The transition across r²SCAN's least direct gap, at the zone-boundary point k = (0, 1, 0), is forbidden or nearly so: its Kane energy 2|p|²/m is under 0.01 eV. The first transition at that point whose mean Kane energy is 1 eV or more lies 1.50 eV higher.", "Direct absorption that is under 1 per μm, but can still matter in a thick piece, begins at the least direct gap of 2.09 eV.", "Some polarisation reaches 1 per μm at 2.27 eV, and at 2.78 eV all of them do, a spread of 0.51 eV. By axis, it is first reached at 2.27 eV along a, 2.47 eV along b and 2.78 eV along c.", "Up to 9 eV, the mean ε₂, smoothed by 0.1 eV, has peaks of 11 at 4.1 eV and 8.1 at 6.1 eV.", "Light of 589 nm lies above the direct gap, so the index there is the real part of a complex one, which we haven't tested and which can change fast with the wavelength. The mean index rises by 0.2202 from 656 to 486 nm, for an Abbe number of 8.4, which doesn't count, since the crystal absorbs at or near those wavelengths.", "Sunlight (AM1.5G) offers 19.8 mA/cm² above the band gap of 1.79 eV, of which a film 500 nm thick on a mirror, with no reflection at its front, absorbs 8.1 by direct transitions. With only the radiative loss of a perfect absorber with that gap, a film's efficiency would be 11.0%."]}, "run_times": {"this_property": ["Our DFT code, HSE06 single point with band energies (12 atoms, 81 k-points, bands at 4 k-points): 4.5 min on 16 vCPUs (Intel Xeon).", "Our DFT code, r²SCAN single point with independent-particle optics (12 atoms, 80 k-points, 40-point k-mesh for the optics, 160 bands, k·p interpolation between the k-points): 2.9 min on 4 vCPUs (Intel Xeon).", "Our DFT code, r²SCAN single point with independent-particle optics (12 atoms, 80 k-points, 1 k-point for the optics, 41 empty bands): 50 s on 4 vCPUs (Intel Xeon).", "Together these used 87 vCPU-minutes."]}}